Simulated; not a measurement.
{"material": "amorphous Sn₆₅In₂₉W₆ oxide", "nominal_atomic_percent": {"In": 9.95, "O": 65.69, "Sn": 22.3, "W": 2.06}, "how_its_cells_were_made": "The learned potential PET-MAD-S 1.6 cooled 6 melts of about 100 atoms (starting temperature 3600 to 4000 K) at 79 to 89 K/ps, with its pressure corrected to DFT's, to 45% of their starting temperature, and then to 300 K in a few ps. VASP, in r²SCAN+rVV10 without spin, then relaxed each glass's atoms and volume at 0 K. Springs kept the hot anions from pairing. So fast a quench leaves more disorder than a real glass has, and the composition may really crystallise or unmix.", "cell": "Number 6 of 6. One cell's values scatter about the glass's.", "atoms_in_the_cell": {"In": 10, "O": 67, "Sn": 23, "W": 2}, "structure": {"method": "A learned potential's quench, last relaxed in r²SCAN+rVV10 by our DFT code.", "cubic_cell_side_angstrom": 10.937, "positions_angstrom": {"In": [[7.51, 8.43, 5.42], [9.81, 4.11, 8.41], [4.09, 9.59, 8.74], [9.52, 1.23, 6.16], [0.99, 6.53, 1.66], [10.64, 9.39, 3.78], [4.09, 5.26, 0.85], [7.66, 9.83, 9.02], [4.83, 6.02, 6.8], [3.8, 2.31, 7.46]], "O": [[10.57, 9.58, 10.51], [7.88, 0.49, 1.12], [5.41, 4.68, 2.44], [2.33, 2.52, 8.97], [1.23, 1.95, 3.28], [8.16, 8.75, 0.04], [5.29, 2.02, 5.74], [9.6, 8.85, 5.58], [4.46, 7.4, 1.01], [0.59, 4.38, 1.8], [2.13, 1.43, 6.51], [8.52, 0.74, 9.68], [2.0, 10.3, 8.76], [5.2, 4.5, 10.24], [4.86, 0.5, 7.99], [8.45, 4.35, 6.85], [2.9, 8.0, 9.73], [3.34, 10.37, 0.28], [6.89, 9.55, 7.12], [3.99, 8.0, 3.56], [3.92, 10.54, 5.51], [0.59, 1.26, 10.41], [7.69, 3.79, 0.4], [2.36, 5.09, 10.52], [6.73, 7.24, 2.42], [5.83, 9.15, 9.79], [10.62, 3.92, 10.34], [10.7, 7.39, 3.12], [6.39, 10.06, 4.58], [3.99, 8.16, 7.19], [9.1, 8.28, 8.44], [2.95, 2.82, 1.16], [0.63, 5.14, 7.92], [8.76, 5.62, 9.43], [8.9, 4.9, 2.91], [2.77, 5.56, 2.51], [3.53, 2.53, 3.83], [6.37, 6.09, 8.23], [10.46, 10.75, 7.6], [9.52, 6.35, 1.0], [4.67, 4.97, 4.9], [0.5, 7.12, 10.35], [10.61, 10.81, 2.17], [9.96, 2.96, 4.8], [8.09, 6.52, 4.69], [5.64, 9.82, 1.76], [2.9, 5.6, 7.45], [6.88, 6.39, 10.9], [2.22, 6.87, 5.18], [8.48, 9.07, 3.16], [5.79, 1.58, 2.67], [10.5, 2.34, 7.67], [5.66, 7.37, 5.36], [0.01, 0.39, 4.84], [1.71, 9.54, 4.66], [9.78, 2.26, 1.45], [7.34, 3.28, 8.96], [7.55, 1.25, 6.86], [5.12, 3.92, 7.5], [1.77, 8.51, 1.48], [7.11, 3.64, 4.84], [1.73, 4.21, 5.13], [10.56, 5.79, 5.57], [1.08, 7.58, 7.43], [8.43, 0.91, 4.01], [5.28, 1.56, 10.74], [3.24, 0.0, 2.81]], "Sn": [[5.82, 0.11, 6.23], [1.89, 6.41, 9.02], [1.0, 1.08, 8.29], [9.53, 4.23, 1.12], [2.1, 3.74, 3.11], [8.91, 4.66, 4.91], [8.72, 7.02, 2.81], [2.25, 0.64, 4.61], [1.51, 3.18, 10.69], [9.86, 0.37, 0.37], [10.59, 8.84, 7.24], [6.83, 3.12, 6.85], [1.61, 9.34, 10.55], [7.17, 10.78, 2.9], [3.35, 8.61, 5.39], [9.44, 7.39, 10.21], [5.39, 3.2, 3.94], [7.19, 1.95, 10.7], [5.3, 6.4, 3.61], [10.19, 1.58, 3.31], [4.19, 1.14, 1.4], [3.64, 9.1, 1.95], [6.27, 8.22, 0.6]], "W": [[6.8, 5.1, 9.65], [1.32, 5.63, 6.13]]}}, "density": {"method": "The volume that VASP's r²SCAN+rVV10 gave after the learned potential's quench.", "known_error": "It was 4% from the measured density (root mean square) in 45 oxide glasses and dense films.", "g_per_cm3": 6.75}, "thermal_conductivity": {"method": "Calculated by the harmonic theory of Allen and Feldman, in r²SCAN+rVV10 without spin, by our plane-wave PAW DFT code. That relaxed the cell's atoms again at its volume, to 0.003 eV/Å, and found its force constants by perturbation theory, at 500 eV and Γ. They were interpolated to 4×4×4 wavevectors, with the long-ranged forces of the Born charges. A mode's diffusivity sums its couplings to the others by the heat flux, and we gave that sum's delta function a Gaussian's standard deviation of 1 meV, which is four spacings of the lower half of the modes. The modes have Bose–Einstein statistics, and the structure is frozen at every temperature. Anharmonicity, the long free paths of sound waves, any electrons' heat and a film's interfaces are left out.", "known_error": "It usually reads low, and it failed its check on films. For about 55 bulk oxide glasses at room temperature, it gave a median 0.8 of the measured value, and 0.65 to 1.1 for eight in ten. About a quarter of those were measured as diffusivities, which we multiplied by our own heat capacities. For 19 oxide and nitride films the median was 0.8 too, but that range was 0.5 to 1.6, and it predicted the changes between one laboratory's films no better than assuming none. In–Zn and In–Ga–Zn oxides read 0.45 to 0.75, and no oxide of Hf or Zr could be checked. Other temperatures are nearly unchecked, and the cold values can be much lower still, as Si₃N₄'s was at 100 K.", "at_300_k_w_per_m_k": 0.77, "along_x_y_and_z_at_300_k_w_per_m_k": [0.79, 0.769, 0.75], "by_temperature_w_per_m_k": {"100 K": 0.422, "150 K": 0.559, "200 K": 0.655, "250 K": 0.722, "300 K": 0.77, "400 K": 0.828, "500 K": 0.86, "600 K": 0.88}}, "dielectric_response": {"method": "Perturbation theory in r²SCAN+rVV10 by our DFT code, on a shifted 2×2×2 mesh, with the ions' part from the harmonic modes at Γ. One soft mode can dominate that part in a cell.", "known_error": "These weren't themselves checked against measurements. In 356 oxide cells both constants were a median 2% above those of a method in VASP, whose static constant erred by about 25% against measured oxides. That one was 1.6 to 1.8 times too high for five of nine films with much La or Zr, and only 0.4 to 0.6 of the four highest measured constants, those of Nb₂O₅, SrTa₂O₆, LaLuO₃ and a bismuth borate.", "electronic_dielectric_constant": 4.34, "static_dielectric_constant": 15.1, "mean_born_charges_e": {"In": 3.43, "O": -2.11, "Sn": 4.14, "W": 5.91}}, "run_times": ["r²SCAN+rVV10 relaxation, perturbation theory with a field and Allen–Feldman sums in our DFT code (102 atoms): 704 s on 16 vCPUs (AMD EPYC)."]}